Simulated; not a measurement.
{"formula": "Ni3AuSi6", "space_group": "R-3m", "property": "phonon spectrum", "method": {"name": "harmonic phonons by finite displacements in r²SCAN", "program": "The DFT code for the forces and phonopy 4.13 for the interpolation, with our own scripts for the force constants and sums", "known_error": "In our tests on crystals that r²SCAN makes metals without moments, the entropy at 298 K was typically 2% from the measured one and at worst 13% too low (13 crystals), the highest optical frequency at Γ, without any longitudinal shift, typically 4% and at worst 14% (14), and the zone's boundary wasn't tested."}, "notes": ["The force constants are from frozen waves at 8 distinct wavevectors, on a superlattice that is at least 14 Å across.", "The electrons are smeared by 0.15 eV, which weakens any anomaly that comes from the Fermi surface.", "The sums over the modes are given whether or not the crystal survives to each temperature, and leave out anharmonicity, thermal expansion and the electrons' part.", "The k-points can move a metal's low modes far: in our tests a denser mesh raised one by half in one metal, and made a large imaginary one real in another.", "An instability that the Fermi surface causes between the calculated wavevectors could be missed, as could a weak one to a uniform strain.", "The Debye temperature is that of a Debye spectrum with the same mean frequency, and can lie far from the usual one, which rests on the sound waves.", "The dispersion's lines are in the reciprocal axes of the conventional cell, and run from Γ up to the wave that doubles the primitive cell. A point with * is interpolated, which is least sure for the lowest branches, and can make a real mode imaginary.", "Wavevectors q are in the reciprocal axes of the conventional cell.", "The values leave out spin–orbit coupling."], "values": {"has_imaginary_modes": false, "highest_frequency_cm-1": 439, "optical_frequencies_at_gamma_cm-1": [35, 35, 70, 70, 101, 101, 170, 204, 231, 286, 289, 289, 293, 293, 311, 326, 326, 342, 345, 345, 358, 372, 372, 378, 379, 379, 417], "frequencies_at_zone_boundary_cm-1": {"q = (0, 0, 3/2)": [26, 26, 32, 32, 66, 66, 92, 100, 100, 119, 211, 248, 287, 288, 288, 295, 295, 309, 326, 326, 342, 345, 345, 358, 372, 372, 379, 379, 380, 417], "q = (0, 1/2, 1)": [44, 65, 94, 104, 125, 165, 171, 193, 212, 224, 229, 252, 276, 277, 287, 288, 295, 303, 305, 325, 345, 352, 354, 368, 385, 394, 400, 409, 415, 436], "q = (1/2, 0, 1/2)": [45, 65, 102, 112, 127, 154, 164, 198, 210, 211, 234, 258, 277, 280, 282, 289, 292, 304, 307, 325, 344, 351, 355, 368, 386, 393, 400, 408, 415, 439]}, "dispersion_cm-1": {"(ζ, 0, 0)": {"ζ = 0": [0, 0, 0, 35, 35, 70, 70, 101, 101, 170, 204, 231, 286, 289, 289, 293, 293, 311, 326, 326, 342, 345, 345, 358, 372, 372, 378, 379, 379, 417], "ζ = 3/4": [37, 50, 85, 89, 109, 135, 143, 168, 187, 195, 222, 232, 259, 283, 285, 288, 302, 310, 313, 320, 329, 348, 358, 362, 377, 382, 391, 398, 406, 418], "ζ = 3/2": [44, 65, 94, 104, 125, 165, 171, 193, 212, 224, 229, 252, 276, 277, 287, 288, 295, 303, 305, 325, 345, 352, 354, 368, 385, 394, 400, 409, 415, 436]}, "(ζ, ζ, 0)": {"ζ = 0": [0, 0, 0, 35, 35, 70, 70, 101, 101, 170, 204, 231, 286, 289, 289, 293, 293, 311, 326, 326, 342, 345, 345, 358, 372, 372, 378, 379, 379, 417], "ζ = 1/3*": [55, 56, 107, 170, 186, 190, 206, 213, 227, 230, 231, 254, 266, 266, 275, 281, 295, 300, 329, 337, 339, 342, 359, 359, 382, 394, 394, 399, 418, 419], "ζ = 1/2": [44, 65, 94, 104, 125, 165, 171, 193, 212, 224, 229, 252, 276, 277, 287, 288, 295, 303, 305, 325, 345, 352, 354, 368, 385, 394, 400, 409, 415, 436]}, "(0, 0, ζ)": {"ζ = 0": [0, 0, 0, 35, 35, 70, 70, 101, 101, 170, 204, 231, 286, 289, 289, 293, 293, 311, 326, 326, 342, 345, 345, 358, 372, 372, 378, 379, 379, 417], "ζ = 3/4*": [17, 17, 34, 34, 53, 69, 69, 101, 101, 150, 208, 240, 286, 288, 288, 294, 294, 310, 326, 326, 342, 345, 345, 358, 372, 372, 379, 379, 379, 417], "ζ = 3/2": [26, 26, 32, 32, 66, 66, 92, 100, 100, 119, 211, 248, 287, 288, 288, 295, 295, 309, 326, 326, 342, 345, 345, 358, 372, 372, 379, 379, 380, 417]}}, "density_of_states": {"bin_width_cm-1": 25, "percent_of_modes": [0, 4, 4, 3, 4, 3, 5, 6, 6, 5, 5, 11, 9, 8, 8, 10, 7, 1]}, "mean_frequency_cm-1": 265, "mean_frequency_by_element_cm-1": {"Ni": 242, "Au": 78, "Si": 308}, "debye_temperature_of_the_mean_frequency_K": 509, "widest_gap_cm-1": 0, "zero_point_energy_meV_per_atom": 49.3, "vibrational_free_energy_meV_per_atom": {"50 K": 49, "100 K": 47, "200 K": 35, "298 K": 15, "600 K": -88, "1000 K": -282}, "vibrational_entropy_J_per_K_mol_atoms": {"50 K": 2.1, "100 K": 6.3, "200 K": 16.1, "298 K": 24.0, "600 K": 40.1, "1000 K": 52.5}, "isochoric_heat_capacity_J_per_K_mol_atoms": {"50 K": 3.5, "100 K": 9.6, "200 K": 18.2, "298 K": 21.4, "600 K": 24.0, "1000 K": 24.6}, "isochoric_specific_heat_at_298_K_J_per_g_K": 0.396, "mean_on_site_force_constant_N_per_m": {"Ni": 235, "Au": 107, "Si": 168}, "rms_displacement_along_one_axis_at_298_K_Å": {"Ni": 0.068, "Au": 0.114, "Si": 0.072}, "rms_displacement_along_one_axis_at_0_K_Å": {"Ni": 0.038, "Au": 0.038, "Si": 0.047}, "rms_displacement_by_axis_at_298_K_Å": {"Ni": {"c": 0.063, "perpendicular to c": 0.07}, "Au": {"c": 0.06, "perpendicular to c": 0.133}, "Si": {"c": 0.075, "perpendicular to c": 0.071}}}, "structure": {"cell": {"a": 3.749, "c": 33.659}, "sites": [["Ni", "3a", 0, 0, 0], ["Ni", "6c", 0, 0, 0.4245], ["Au", "3b", 0, 0, 0.5], ["Si", "6c", 0, 0, 0.0697], ["Si", "6c", 0, 0, 0.2142], ["Si", "6c", 0, 0, 0.3574]], "relaxed_in": "r²SCAN", "starting_structure": "a calculated one from the Materials Project"}, "ground_state": {"method": "r²SCAN", "program": "dft", "energy_above_hull_meV_per_atom": 0, "magnetic_order": "none"}, "notes_on_the_results": {"notes": ["The zone's boundary is listed only where a wave doubles the cell. The softest mode there has 99% of its kinetic energy on Au, and moves the atoms mostly perpendicular to c. Au moves furthest.", "The spectrum has no gap wider than 6 cm⁻¹."]}, "run_times": {"this_property": ["r²SCAN single point (10 atoms, 800 k-points): 23 s on 4 vCPUs (AMD EPYC).", "r²SCAN single point, 76 runs: from 23 s (10 atoms, 800 k-points) to 2.5 min (40 atoms, 200 k-points) on 16 vCPUs, summing to 1.7 h.", "phonopy, phonon spectrum and thermal properties from given force constants (10 atoms): 2 s on 4 vCPUs (AMD EPYC).", "phonopy, phonon density of states from given force constants (10 atoms): 2 s on 4 vCPUs (AMD EPYC).", "phonopy, phonon dispersion from given force constants (10 atoms): 2 s on 4 vCPUs (AMD EPYC).", "Together these used 28 vCPU-hours."]}}